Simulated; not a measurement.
{"guest": "F", "face": "Rh(111)", "about": "F on the face and between the atoms under it. That bears on whether it gathers at the face of a growing film of Rh, or is buried in it. The face was cut from the crystal with a = 3.81 Å. In r²SCAN+rVV10 a thinner clean slab has a lower magnetic state, which isn't used.", "coverage": "6 F atoms in the cell, or 10.6 on each nm². One goes under the face while the others stay on their sites.", "method": "Plane-wave PAW DFT in VASP 6.6.1, with its usual datasets at 450 eV. rev-vdW-DF2 made the structures, from the proposals of the learned potential PET-MAD. RPBE, BEEF-vdW and r²SCAN+rVV10 are single points on those, with all lengths scaled to each one's own lattice. The face is an ideal one, in a small cell with no other defect, and energies are electronic unless they say otherwise. The slab is Rh54, 10.9 Å thick with its lowest 18 atoms held, in a cell of 0.56 nm² by 24.5 Å. Its k-mesh is 3×3 for structures and 4×4 shifted for energies, which are extrapolated from a Gaussian smearing of 0.2 eV, and have a dipole correction. The slab's runs have no spin, and each state was tested for a magnet from one start in rev-vdW-DF2. Against rev-vdW-DF2's, lengths are +1.2% in RPBE, +1.2% in BEEF-vdW, -0.3% in r²SCAN+rVV10. A depth is measured from the surface that a ball of radius 4 Å traces as it rolls over the film's nuclei. An atom is on the face where that is negative, shallow down to 2.15 Å, and deep from there to 4.3 Å.", "search": "PET-MAD relaxed 64 layers on the lone atom's sites, and DFT 3 of them. The layer is the lowest whose atoms all stay apart and on the face. The atom that goes under is PET-MAD's most weakly bound, among those whose removal moves no other by over 0.9 Å, if there are any. PET-MAD relaxed 360 starts of that atom, on the face and under it, and found 26 minima that leave the other atoms on their sites. DFT relaxed the lowest few of each zone, and also started in up to three shallow holes where PET-MAD has no minimum. A zone's state is the lowest that ended there. Any structure in which whole planes of the film had slid was set aside, even if lower, since these values are for the unfaulted film. PET-MAD then tried 96 bands between near minima, and 48 pushes of the atom. A top is the highest saddle that DFT converged on the lowest route that was found between two states, and was followed down on both sides. A route may begin at any site on the face whose depth is less than −0.8 Å, since moves along the face are taken to be easier. A lower state or route may exist, and a hop this near the face needn't have the bulk's barrier.", "known_errors": ["Our check against measurements, mostly quoted ones, had only lone atoms in pure metals, with no halogen and only two on a lattice site. It added the interstitials' zero-point energies. For the deepest H's energy against the enthalpy of solution in the bulk, in 14 cases (H), rev-vdW-DF2 was off by a mean 0.11 eV (24% of their mean size), and by 21% in the changes between them, which met our mark. The first figure is 42% in RPBE, 52% in BEEF-vdW and 23% in r²SCAN+rVV10. For the face's state against the deepest, beside the enthalpy of segregation, in 15 cases (C, S, Si and H), rev-vdW-DF2 was off by a mean 0.29 eV (23% of their mean size), and by 56% in the changes between them, which missed our mark. The first figure is 25% in RPBE, 25% in BEEF-vdW and 30% in r²SCAN+rVV10. Those on a lattice site were off by 0.70 eV (50%) and 0.75 eV (79%), against measurements that we had marked beforehand as weak.", "For the barriers against measured ones, most of which are of diffusion in the bulk and were set beside the inner hop's, in 15 cases (C, H, N and O), rev-vdW-DF2 was off by a mean 0.24 eV (18% of their mean size), and by 34% in the changes between them, which missed our mark. The first figure is 17% in RPBE, 19% in BEEF-vdW and 19% in r²SCAN+rVV10.", "In random samples, the differences between a case's states and tops moved by a mean 0.01 eV (1% of their mean size) and at most 0.10 eV, in 174 cases, with two more k-points each way in rev-vdW-DF2. Lone atoms' formation energies then moved by a mean 0.01 eV (1% of their mean size) and at most 0.14 eV, in 171 cases. The Bader charges' grid wasn't tested.", "Our DFT code, a second code with its own datasets, differed on the energies between states and tops by a mean 0.02 eV (1% of their mean size) and at most 0.14 eV, in 122 cases, and in r²SCAN+rVV10 by a mean 0.02 eV (1% of their mean size) and at most 0.15 eV, in 122 cases. It didn't repeat the formation energies.", "On lattice sites, a larger slab moved those differences in rev-vdW-DF2 by a mean 0.11 eV (13% of their mean size) and at most 0.53 eV, in 18 cases, and the formation energies by a mean 0.09 eV (5% of their mean size) and at most 0.59 eV, in 20 cases.", "Between the atoms, a larger slab moved those differences in rev-vdW-DF2 by a mean 0.08 eV (4% of their mean size) and at most 0.37 eV, in 9 cases, and the formation energies by a mean 0.05 eV (4% of their mean size) and at most 0.20 eV, in 9 cases.", "With three times the starts, on the same potential, 1 of 119 states and 1 of 15 tops were new or over 0.05 eV lower."], "states": {"on the face": {"mean_formation_energy_eV": {"from": "HF less ½ H2, in the gas", "rev-vdW-DF2": 0.27, "RPBE": 0.58, "BEEF-vdW": 0.35, "r²SCAN+rVV10": 0.16, "range": "0.42 eV, 124% of their mean size", "signs": "agree"}, "in_rev-vdW-DF2": {"depth_Å": -1.91, "height_over_the_clean_face's_outermost_atoms_Å": 1.92, "nearest_neighbours_Å": {"Rh": [1.91]}, "nearest_other_guest_Å": 2.95, "bader_charge_e": -0.48, "largest_move_of_a_film_atom_Å": 0.05, "strain_energy_of_the_film_without_its_guests_on_the_structures_mesh_eV": 0.13, "wavenumbers_cm-1": "99 106 521", "it_and_its_neighbours_Å": "F 0.00 0.00 1.92; Rh -0.16 0.10 0.01; F -3.01 -2.92 1.55; F -1.52 2.62 1.92; F 2.52 1.49 1.54; F -0.02 -2.93 1.54; F -3.03 0.01 1.92"}}, "shallow": "No minimum was found that leaves the other atoms on their sites. DFT's starts there ended 1 with a further guest on another site and 3 with one of the film's atoms moved by over 1.5 Å. The lowest structure at that depth, with one of the film's atoms moved by over 1.5 Å, lies +2.06 eV from the state on the face, in rev-vdW-DF2 on the structures' mesh.", "deep": {"energy_over_that_on_the_face_eV": {"rev-vdW-DF2": 4.6, "RPBE": 4.43, "BEEF-vdW": 4.27, "r²SCAN+rVV10": 4.44, "range": "0.33 eV, 7% of their mean size", "signs": "agree"}, "in_rev-vdW-DF2": {"depth_Å": 2.64, "height_over_the_clean_face's_outermost_atoms_Å": -2.77, "nearest_neighbours_Å": {"Rh": [1.94, 2.02, 2.02, 2.03]}, "nearest_other_guest_Å": 5.07, "bader_charge_e": -0.63, "largest_move_of_a_film_atom_Å": 0.44, "strain_energy_of_the_film_without_its_guests_on_the_structures_mesh_eV": 3.03, "wavenumbers_cm-1": "415 417 552", "it_and_its_neighbours_Å": "F 0.00 0.00 -2.77; Rh 0.00 0.04 -4.70; Rh 1.55 -0.86 -1.78; Rh -1.55 -0.86 -1.79; Rh -0.01 1.82 -1.86; F 2.59 0.12 1.67; F 0.05 -1.38 2.11; F -0.01 4.49 1.88; F -2.58 0.21 1.71; F 2.75 3.00 2.06"}}}, "barriers": {"from the face to the deep state": "Unknown, which doesn't show that it's high. The search with the potential found no route."}, "doubts": ["Some of these results are doubtful; see the notes after them."], "notes_on_the_results": {"doubts": ["The deep state isn't the lowest that was found. A structure with one of the film's atoms moved by over 1.5 Å lies 0.98 eV lower, in rev-vdW-DF2 on the structures' mesh, and such structures weren't sought for themselves."]}, "run_times": ["rev-vdW-DF2 single points on a crystal at several volumes in VASP (1 atoms): 361 s on 16 vCPUs (AMD EPYC).", "RPBE single points on a crystal at several volumes in VASP (1 atoms): 28 s on 16 vCPUs (Intel Xeon).", "BEEF-vdW single points on a crystal at several volumes in VASP (1 atoms): 242 s on 16 vCPUs (Intel Xeon).", "r²SCAN+rVV10 single points on a crystal at several volumes in VASP (1 atoms): 82 s on 16 vCPUs (AMD EPYC).", "a search with the learned potential PET-MAD, 7 runs (54 to 60 atoms): 20 to 7,914 s each on 16 vCPUs (AMD EPYC).", "rev-vdW-DF2 relaxation of a slab in VASP, with the learned potential PET-MAD choosing the steps, 21 runs (54 to 60 atoms): 1,055 to 9,006 s each on 16 vCPUs (AMD EPYC, Intel Xeon).", "rev-vdW-DF2 single point on a slab in VASP, with Bader's charges by critic2, 6 runs (54 to 60 atoms): 684 to 1,264 s each on 16 vCPUs (AMD EPYC, Intel Xeon).", "RPBE, BEEF-vdW and r²SCAN+rVV10 single points on a slab in VASP, 3 runs (54 to 60 atoms): 2,144 to 5,871 s each on 16 vCPUs (AMD EPYC).", "rev-vdW-DF2 test for spin in VASP (54 atoms): 7,492 s on 16 vCPUs (AMD EPYC).", "rev-vdW-DF2 test for spin, force constants of a guest, and single point without it in VASP, 2 runs (60 atoms): 4,376 to 4,502 s each on 16 vCPUs (AMD EPYC).", "rev-vdW-DF2 relaxation of a molecule, and its single points in four functionals, in VASP, 2 runs (2 atoms): 132 to 278 s each on 16 vCPUs (AMD EPYC, Intel Xeon)."]}